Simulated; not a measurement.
{"formula": "C5H6N2OSe", "space_group": "P2_1/c", "property": "effective masses", "method": {"name": "r²SCAN+rVV10 without spin–orbit coupling or phonons, as the bare bands' conductivity masses, averaged over each edge's carriers at 300 K", "program": "The DFT code and BoltzTraP2 26.3.1", "known_error": "We have no test on crystals of molecules or on bands as narrow as its electrons', whose masses depend strongly on the functional, and whose real carriers often hop as small polarons."}, "notes": ["A carrier's mass is the harmonic mean over directions.", "The distance to the next band is the least at one k-point, among the states within 0.1 eV of the edge.", "Coordinates of k are in the reciprocal axes of the conventional cell.", "The remaining notes are on the crystal's structure and ground state.", "In a crystal of molecules, the gap in r²SCAN+rVV10 was typically 35 to 45% narrower than by G₀W₀ in our tests."], "values": {"electron_mass_mₑ": 3.6, "electron_masses_by_direction_mₑ": {"along b": 3.0, "at 14° from a": 3.0, "at 14° from the normal to the ab plane": 6.0}, "electron_density_of_states_mass_mₑ": 5.9, "effective_density_of_conduction_states_at_300_K_per_cm3": 3.6e+20, "conduction_bottom_at": "near k = (0.15, 0, 0.35)", "distance_to_the_next_conduction_band_eV": 0.0, "hole_mass_mₑ": 2.1, "hole_masses_by_direction_mₑ": {"along b": 1.3, "at 12° from the normal to the ab plane": 2.3, "at 12° from a": 4.7}, "hole_density_of_states_mass_mₑ": 2.2, "effective_density_of_valence_states_at_300_K_per_cm3": 8.2e+19, "valence_top_at": "zone-boundary point k = (0.5, 0, 0)", "distance_to_the_next_valence_band_eV": 0.12}, "structure": {"cell": {"a": 4.256, "b": 14.635, "c": 9.617, "beta": 89.3}, "sites": [["C", "4e", 0.0703, 0.1979, 0.0658], ["C", "4e", 0.1378, 0.6859, 0.5391], ["C", "4e", 0.168, 0.6525, 0.0795], ["C", "4e", 0.1701, 0.2125, 0.6018], ["C", "4e", 0.2501, 0.5948, 0.5847], ["H", "4e", 0.1115, 0.0772, 0.5498], ["H", "4e", 0.1155, 0.5716, 0.6761], ["H", "4e", 0.1605, 0.1407, 0.1242], ["H", "4e", 0.2203, 0.5457, 0.5009], ["H", "4e", 0.4074, 0.7508, 0.1887], ["H", "4e", 0.4957, 0.5974, 0.615], ["O", "4e", 0.3591, 0.192, 0.6937], ["N", "4e", 0.0391, 0.1422, 0.5244], ["N", "4e", 0.2508, 0.7397, 0.1089], ["Se", "4e", 0.33, 0.5552, 0.1738]], "relaxed_in": "r²SCAN+rVV10", "starting_structure": "a measured one from the Crystallography Open Database"}, "ground_state": {"method": "r²SCAN+rVV10", "program": "dft", "energy_above_hull_meV_per_atom": 149, "magnetic_order": "none"}, "run_times": {"this_property": ["r²SCAN+rVV10 single point with band energies, 7 runs (60 atoms, 16 k-points): from 10 s (bands at 1 k-point) to 1.8 min (bands at 320 k-points) on 16 vCPUs (Intel Xeon), summing to 6.1 min.", "BoltzTraP2, band interpolation and Boltzmann transport (60 atoms, 12 bands, 655 irreducible k-points): 17 s on 4 vCPUs (AMD EPYC).", "Together these used 99 vCPU-minutes."]}}